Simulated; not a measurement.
{"title": "Selective deposition: RuO₄ [ruthenium tetroxide] on a layer of the inhibitor Hacac [acetylacetone (enol)] on bare Ru(0001)", "layer": {"each_molecule_binds_by": "Hacac → C₅H₇O₂* + ½ H₂", "molecules_in_the_full_cell": 4, "molecules_per_nm2": 2.5, "note": "The layer is taken as given here, whether or not it would form and last at a process's temperature."}, "notation": "A star marks what is bound to the surface, and an inhibitor's group is written as its formula in square brackets.", "series": [{"series": "Selective deposition: RuO₄ [ruthenium tetroxide] on a layer of Hacac [acetylacetone (enol)] on each surface", "what_changes": "the surface"}, {"series": "Selective deposition: each precursor on a layer of Hacac [acetylacetone (enol)] on bare Ru(0001)", "what_changes": "the precursor"}, {"series": "Selective deposition: RuO₄ [ruthenium tetroxide] on a layer of each inhibitor on bare Ru(0001)", "what_changes": "the inhibitor"}], "method": {"slab": "The slab was cut from the bulk crystal, with 4 atomic layers. The lowest 2 are held at the bulk's places. Its pattern was then repeated in a wider cell. Learned potentials proposed the layer's packing. For this record DFT relaxed all but the 50 held atoms of the slab's 156 (Ru₁₀₀C₂₀H₂₈O₈), in a periodic cell of 13.49 by 13.49 Å at 120° (1.57 nm²) that is 25 Å high. Those atoms and that height are the full layer's.", "dft": "Plane-wave PAW DFT, with a cutoff of 540 eV (around which the plane waves fade out), a 2×2 mesh of k-points shifted from Γ by 0.5 and 0.5 of a step, Gaussian smearing of 0.2 eV and a dipole correction. Each gas is one molecule in a box, at the same cutoff. Structures were converged on r²SCAN+rVV10's own forces, to 0.05 eV/Å, or at worst 0.1, unless a doubt says otherwise, by our optimiser, in which a learned potential only chooses the next point. Each energy is then a single point with a search for lower electronic states, magnetic ones included. The values in optB88-vdW and rev-vdW-DF2 are such single points on r²SCAN+rVV10's structures, and not those methods' own minima or saddles.", "search": "The structures were proposed by the potential PET-MAD (PET-MAD-S 1.6, learned from r²SCAN without spin), with D3(BJ) added. For binding, the whole precursor was dropped on the layer from up to 32 starts, and the lowest were briefly annealed with the layer. A reaction's own start counts as bound too, unless the potential's way in to it has a hump that would hinder it. A lower start behind such a hump is noted, or listed as a reaction if it binds by over 1.8 eV. Each search's energies count from the lowest, in DFT, of a few forms of the layer alone, among them any lower one that it had itself made. These reactions were searched, unless a note says otherwise: the sort that is fastest on the clean face and up to two others, at the roomiest places that the layer leaves, and the likeliest of a few sorts of attack on the inhibitor. For each, the precursor was lowered into the layer from up to 32 starts, held with its bonds half made, and annealed. The lowest structures were climbed to saddles, or scanned along those bonds. Where the top was low, the precursor was also drawn back out by stages, to look for a higher point on its way in. DFT then converged the best path's top and its products, but didn't follow the path between them. A saddle has a negative curvature in DFT along the reacting bonds, and may have soft unstable motions besides. Where none was reached, the top is a structure that springs held, without the springs' energy, which can lie above or below the true saddle. Where the way in has a top too, the values are for the one whose free energy at 500 K is estimated to be higher, and each rate takes whichever is higher by its own method and temperature. A second learned potential also annealed some of the best structures, and its structure is used where DFT found that clearly lower. A lower pose or path, or another reaction altogether, may exist.", "states": "All of these are r²SCAN+rVV10's, unless a key names another method. An atom's number is its place in the cell, and a bonded neighbour is any atom within about 1.3 times the sum of the covalent radii, which at a saddle can be a mere contact. Energies count from the surface before the step, with any arriving gas far away. Atoms' moments are Hirshfeld's. The dipole is the whole cell's, and is positive where its positive end is on top. The room above a site is the mean distance to the inhibitors' nearest heavy atom from points 1.5, 3 and 4.5 Å above it, each counted up to 6 Å. Positions are those of the precursor and the atoms that hold it, with the vacuum along +z.", "rates": "Rates are by transition-state theory, from each named method's energies on r²SCAN+rVV10's structures, with a value for each temperature. The spread is the range of the methods' logarithms. rev-vdW-DF2 and optB88-vdW are close kin, so their agreement shows little. Gases are ideal, with their translation, rigid rotation, symmetry number and spin. Vibrations from the clean face are r²SCAN+rVV10's harmonic ones for the same sort of state without the inhibitor, so they leave out any entropy that crowding takes. Estimated vibrations come from a rule of ours, which turns a gas's rigid motions into soft vibrations and is fitted to calculated ones, so their prefactors are only typical ones. On 919 calculated states, most of them outside that fit, it misses the free energy's thermal part by 12% on average (about 13-fold in a rate at 280 °C), and by far more with bulky ligands, so it's shifted to match a like calculated state where there is one. Every site is taken to cover 0.2 nm², to match the calculated one, to ignore its neighbours and to trap each molecule that strikes it while it's empty. Desorption follows from that by detailed balance. “At once” marks a constant over kT/h, about 10¹³ s⁻¹, where this theory fails and no spread is given. A reaction's rate is how fast an unreacted site is converted for good, if that were its only reaction. A product can fall back until its by-product leaves, or until a further step uses it up, which is assumed to take a second. Only the time that a site spends unreacted is counted, so a rate can exceed that step's. A reaction with no barrier, whose product lies below the bound molecule, is taken straight from the gas, with no wait as that molecule, so its rate is an upper limit. The rate includes the wait for a molecule, so it can't exceed the collisions, and methods that all reach that limit may still differ on the barrier. Tunnelling, other conformers and a weakly bound molecule's free gliding are left out, so the spread isn't the whole error. These are single steps on an ideal face, and not rates of growth."}, "known_errors": ["This method's transition states missed our check against measurements: r²SCAN+rVV10 put 18 of 19, mostly of small molecules on silicon and metals, lower against the gas than experiments do, and was off by 0.38 eV on average (76% of their mean size, or 3.7 decades in a rate at 250 °C), and rev-vdW-DF2 by 0.30 eV (59%). A second check judged r²SCAN+rVV10's mean errors by pass marks that we fixed beforehand. Its measurements are mostly of small molecules, and its desorptions mostly of weakly bound ones, near 200 K. The 55 free-energy barriers to desorption from metals were 22% off, mostly too high, which passes, but is no better than guessing one value for all (rev-vdW-DF2 was 30% off, mostly too low, and misses). Without Au and Ag r²SCAN+rVV10's error is 32%, which would miss. The 31 on bare oxides and graphite were 18% off, which passes (rev-vdW-DF2 was 29% off, and misses). The 20 prefactors of desorption were 1.5 decades off, mostly too high, which only just passes, but is no better than guessing one value for all. The 16 free-energy barriers to a first reaction on metals were 26% off, mostly too low, which misses (rev-vdW-DF2 was 26% off, mostly too low, and misses). The 14 free-energy barriers to a layer's decomposition on metals were 51% off, mostly too high, which misses, and is no better than guessing one value for all (rev-vdW-DF2 was 50% off, and misses). The worst was four times too high, in a perfect layer that left its fragments no free site, and 3 more layers gave no value. The 10 chances that a precursor reacts at a collision were 4.2 decades off, too high in 8, which misses, and is no better than guessing one value for all (rev-vdW-DF2 was 4.0 decades off, too high in 8, and misses). About half of those references are our estimates from the dose that saturates a face, whereas the calculation is for its best site. The 12 chances that H₂ or CH₄ reacts at a collision with a metal were 1.6 decades off, too high in 12, which passes (rev-vdW-DF2 was 1.0 decades off, too high in 10, and passes). The 43 full layers' densities were 27% off, which misses. On metals the outcome was right for 42 of 43 molecules that react on heating, and 18 of 27 that leave whole, which misses. Another 5 of its slowest cases hadn't ended. No rate was checked for a precursor of Mo, Ru or Hf, on a native oxide, or for any precursor on a layer.", "The layer is one packing in a small periodic cell, on an ideal slab, and a missing molecule repeats in every cell. A real layer has a range of gaps, and boundaries and dirt, and can spread aside to make room. A co-reactant can also change it, as by hydrolysing a silane's remaining ligands. So these numbers don't say whether a real film grows. No barrier in a layer has been checked against a measurement.", "Forty cases on layers were searched again, from another seed and with twice the effort. In r²SCAN+rVV10, 76 bound states moved by 0.06 eV on average (5% of the binding), and three were lower by 0.2 to 0.9 eV. 126 reactions' tops moved by 0.15 eV (13% of their mean distance from the gas's level): 12 were lower by 0.2 to 1.3 eV, and 14 higher by 0.2 to 1.0. So the fastest rate at 250 °C moved over a hundredfold on 17 of 75 faces. Both searches share their potentials and their rules for sites, and can miss the same path.", "Outside the rates, energies are electronic ones, extrapolated to no smearing, with no zero-point, thermal or entropy terms and no spin–orbit coupling. They hold for this slab and coverage, and the slab's size wasn't varied for this case.", "These are calculated steps on ideal slabs, and no forecast of whether or where a film grows, even where the methods agree. A rule that we built on such steps called 22 of 50 published cases of selective deposition rightly (44%), where always saying “no selectivity” gets 25."], "on_the_full_layer": {"the_layer_alone": {"room_above_the_roomiest_site_Å": 2.9, "work_function_eV": 3.36, "dipole_e_Å": 1.52}, "binding": {"value": {"quantity": "adsorption energy of the whole precursor, which is negative where it binds", "eV": {"r²SCAN+rVV10": -1.94, "optB88-vdW": -1.56, "rev-vdW-DF2": -1.41}, "agreement": "The slab's 3 methods with dispersion agree on the sign, and span 0.53 eV, or 27% of r²SCAN+rVV10's value."}, "held_by": "bonding of its O to the face's Ru and hydrogen bonding of its O to an inhibitor's H", "shortest_distances_Å": {"its O to an inhibitor's H": 2.15, "its O to the face's Ru": 1.96}, "height_of_its_Ru_above_the_undisturbed_layer's_highest_heavy_atom_Å": -1.8, "bader_charge_of_the_bound_molecule_e": -1.06, "notes": ["In optB88-vdW the atoms' moments differ much from r²SCAN+rVV10's in the bound precursor.", "In rev-vdW-DF2 the atoms' moments differ much from r²SCAN+rVV10's in the bound precursor."]}, "reactions": [{"sort": "scission of its Ru–O bond", "equation": "RuO₄ → RuO₃* + O*", "outcome": "DFT converged a saddle, which in the learned potential leads from the whole precursor to the products. That top lies below the bound precursor, so no barrier from there was found.", "doubts": ["Some of these results are doubtful; see the notes after them."], "values": [{"quantity": "energy of the saddle, from the layer and the gas apart", "eV": {"r²SCAN+rVV10": -3.28, "optB88-vdW": -3.14, "rev-vdW-DF2": -2.77}, "agreement": "The slab's 3 methods with dispersion agree on the sign, and span 0.51 eV, or 16% of r²SCAN+rVV10's value."}, {"quantity": "that top less the same reaction's on the clean face, each from its own reactants apart, in its own cell and at its own best site, which needn't be the same one", "eV": {"r²SCAN+rVV10": 1.99, "optB88-vdW": 1.42, "rev-vdW-DF2": 1.76}, "agreement": "The slab's 3 methods with dispersion agree on the sign, and span 0.57 eV, or 29% of r²SCAN+rVV10's value."}, {"quantity": "reaction energy with all the products on the surface, from the layer and the gas apart", "eV": {"r²SCAN+rVV10": -4.32, "optB88-vdW": -4.14, "rev-vdW-DF2": -3.83}, "agreement": "The slab's 3 methods with dispersion agree on the sign, and span 0.49 eV, or 11% of r²SCAN+rVV10's value."}], "states": [{"state": "the reaction's top", "energy_eV": -3.28, "lengths_Å": {"Ru157–O161": 2.54, "O161–Ru97": 1.99}, "height_of_its_Ru_above_the_undisturbed_layer's_highest_heavy_atom_Å": -3.4, "bonded_neighbours_Å": {"Ru97": "O161 1.99, O158 2.07, 10 Ru at 2.57 to 2.95", "Ru157": "O159 1.68, O158 1.90, O160 1.99, Ru76 2.49, Ru97 2.95", "O161": "Ru97 1.99, Ru96 2.03, Ru92 2.12"}, "bader_charges_e": {"Ru97": 0.45, "Ru157": 1.35, "O161": -0.96}, "moments_muB": {"cell": 0.54, "Ru97": -0.01, "Ru157": 0.52, "O161": 0.01}, "work_function_eV": 3.54, "dipole_e_Å": 1.37}, {"state": "the products on the surface", "energy_eV": -4.32, "lengths_Å": {"Ru157–O161": 4.16, "O161–Ru97": 1.98}, "height_of_its_Ru_above_the_undisturbed_layer's_highest_heavy_atom_Å": -3.6, "bonded_neighbours_Å": {"Ru97": "O161 1.98, O158 2.19, 9 Ru at 2.61 to 2.81", "Ru157": "O159 1.69, O160 1.87, O158 1.96, Ru77 2.55, Ru81 2.63, Ru76 2.77", "O161": "Ru97 1.98, Ru96 2.00, Ru92 2.03"}, "bader_charges_e": {"Ru97": 0.46, "Ru157": 1.25, "O161": -0.9}, "work_function_eV": 3.63, "dipole_e_Å": 1.29}], "positions_Å": {"the reaction's top": "Ru76 5.41 12.58 12.36; Ru77 2.73 12.43 12.32; Ru80 8.07 12.44 12.27; Ru92 5.40 7.76 12.41; Ru96 6.79 10.15 12.44; Ru97 3.93 10.15 12.39; Ru157 4.90 11.77 14.66; O158 3.20 11.26 13.98; O159 4.76 12.71 16.04; O160 6.71 11.72 13.83; O161 5.31 9.47 13.65"}, "notes_on_the_results": {"doubts": ["The search moved inhibitors by up to 1.9 Å across the face, and the energies include that. No barrier to those moves was calculated, so the layer may block more than this shows."]}}], "not_searched": ["No further reaction was searched, since in the learned potential the precursor reacts freely with the face itself."], "rates": {"celsius": [150, 250, 350], "gas_pressure_Pa": 10, "log10_collisions_with_a_site_per_second": [4.3, 4.3, 4.2], "the_whole_molecule": {"vibrations": "estimated", "entropy_of_adsorption_J_per_mol_K_at_250_C_and_1_bar": -185, "desorption": {"log10_prefactor_per_second_at_250_C": 17.7, "arrhenius_activation_energy_eV_at_250_C": {"r²SCAN+rVV10": 1.92, "rev-vdW-DF2": 1.39, "optB88-vdW": 1.54}, "log10_rate_constant_per_second": {"r²SCAN+rVV10": [-5.2, -0.8, 2.1], "rev-vdW-DF2": [1.1, 4.3, 6.5], "optB88-vdW": [-0.7, 2.9, 5.2], "spread": [6.3, 5.1, 4.4]}}, "log10_share_of_sites_taken_if_it_did_not_react": {"r²SCAN+rVV10": [0.0, 0.0, 0.0], "rev-vdW-DF2": [0.0, -0.3, -2.2], "optB88-vdW": [0.0, 0.0, -1.0], "spread": [0.0, 0.3, 2.2]}}, "reactions": [{"equation": "RuO₄ → RuO₃* + O*", "vibrations": "from the clean face and estimated", "over_its_transition_state_from_the_bound_molecule": {"log10_rate_constant_per_second": {"r²SCAN+rVV10": ["at once", "at once", "at once"], "rev-vdW-DF2": ["at once", "at once", "at once"], "optB88-vdW": ["at once", "at once", "at once"]}}, "log10_reverse_rate_constant_per_second": {"r²SCAN+rVV10": [0.1, 2.5, 4.1], "rev-vdW-DF2": [0.0, 2.4, 4.0], "optB88-vdW": [0.6, 2.9, 4.5], "spread": [0.6, 0.5, 0.5]}, "log10_chance_that_a_colliding_molecule_reacts_before_it_leaves": {"r²SCAN+rVV10": [0.0, 0.0, 0.0], "rev-vdW-DF2": [0.0, 0.0, 0.0], "optB88-vdW": [0.0, 0.0, 0.0], "spread": [0.0, 0.0, 0.0]}, "log10_rate_per_site_per_second": {"r²SCAN+rVV10": [4.3, 4.3, 4.2], "rev-vdW-DF2": [4.3, 4.3, 4.2], "optB88-vdW": [4.3, 4.3, 4.2], "spread": [0.0, 0.0, 0.0]}}]}}, "on_the_layer_with_one_molecule_missing": {"the_layer_alone": {"room_above_the_roomiest_site_Å": 3.1, "work_function_eV": 3.71, "dipole_e_Å": 1.23}, "binding": {"value": {"quantity": "adsorption energy of the whole precursor, which is negative where it binds", "eV": {"r²SCAN+rVV10": -4.53, "optB88-vdW": -4.12, "rev-vdW-DF2": -3.9}, "agreement": "The slab's 3 methods with dispersion agree on the sign, and span 0.63 eV, or 14% of r²SCAN+rVV10's value."}, "held_by": "bonding of its O to the face's Ru and bonding of its Ru to the face's Ru", "shortest_distances_Å": {"its O to the face's Ru": 1.92}, "height_of_its_Ru_above_the_undisturbed_layer's_highest_heavy_atom_Å": -0.1, "bader_charge_of_the_bound_molecule_e": -1.86}, "reactions": [{"sort": "scission of its Ru–O bond", "equation": "RuO₄ → RuO₃* + O*, where the product has changes beyond this equation (1 more O parted from the Ru)", "outcome": "DFT converged a saddle, which in the learned potential leads from the whole precursor to the products. On the way in between the inhibitors, the potential found no hump that lay above both its own top of the reaction and a level 1.1 eV under the gas. That top lies below the bound precursor, so no barrier from there was found.", "doubts": ["Some of these results are doubtful; see the notes after them."], "values": [{"quantity": "energy of the saddle, from the layer and the gas apart", "eV": {"r²SCAN+rVV10": -5.17, "optB88-vdW": -4.35, "rev-vdW-DF2": -4.32}, "agreement": "The slab's 3 methods with dispersion agree on the sign, and span 0.85 eV, or 16% of r²SCAN+rVV10's value."}, {"quantity": "that top less the same reaction's on the clean face, each from its own reactants apart, in its own cell and at its own best site, which needn't be the same one", "eV": {"r²SCAN+rVV10": 0.09, "optB88-vdW": 0.21, "rev-vdW-DF2": 0.21}, "agreement": "The slab's 3 methods with dispersion agree on the sign, and span 0.12 eV, about a value near zero."}, {"quantity": "reaction energy with all the products on the surface, from the layer and the gas apart", "eV": {"r²SCAN+rVV10": -6.22, "optB88-vdW": -5.37, "rev-vdW-DF2": -5.39}, "agreement": "The slab's 3 methods with dispersion agree on the sign, and span 0.85 eV, or 14% of r²SCAN+rVV10's value."}], "states": [{"state": "the reaction's top", "energy_eV": -5.17, "lengths_Å": {"Ru143–O147": 2.29, "O147–Ru85": 2.02}, "height_of_its_Ru_above_the_undisturbed_layer's_highest_heavy_atom_Å": -0.5, "bonded_neighbours_Å": {"Ru85": "O147 2.02, O144 2.06, 9 Ru at 2.60 to 2.86", "Ru143": "O145 1.68, O146 1.92, O144 2.14, O147 2.29, Ru80 2.53, Ru84 2.86", "O147": "Ru84 2.00, Ru85 2.02, Ru89 2.17, Ru143 2.29"}, "bader_charges_e": {"Ru85": 0.42, "Ru143": 1.35, "O147": -0.97}, "moments_muB": {"cell": 0.69, "Ru85": 0.01, "Ru143": 0.46, "O147": 0.0}, "work_function_eV": 4.04, "dipole_e_Å": 0.93}, {"state": "the products on the surface", "energy_eV": -6.22, "lengths_Å": {"Ru143–O147": 3.21, "O147–Ru85": 1.97}, "height_of_its_Ru_above_the_undisturbed_layer's_highest_heavy_atom_Å": -0.8, "bonded_neighbours_Å": {"Ru85": "O147 1.97, O144 2.03, 9 Ru at 2.60 to 2.80", "Ru143": "O145 1.68, O146 1.91, Ru79 2.37, Ru80 2.64, Ru84 2.68", "O147": "Ru85 1.97, Ru84 1.99, Ru89 1.99"}, "bader_charges_e": {"Ru85": 0.47, "Ru143": 1.0, "O147": -0.89}, "work_function_eV": 4.09, "dipole_e_Å": 0.89}], "notes_on_the_results": {"doubts": ["Bonds that the equation doesn't show have changed in the products on the surface (Ru143–O144 parted), and its energy includes that."]}}, {"sort": "the reaction of a pose as DFT relaxed it", "equation": "RuO₄ → its products* (Ru–O parted)", "outcome": "A pose that the learned potential had reached from the gas, with springs keeping the precursor whole, reacted as DFT relaxed it. No barrier before that pose was searched for.", "values": [{"quantity": "reaction energy with all the products on the surface, from the layer and the gas apart", "eV": {"r²SCAN+rVV10": -5.98, "optB88-vdW": -5.23, "rev-vdW-DF2": -5.2}, "agreement": "The slab's 3 methods with dispersion agree on the sign, and span 0.78 eV, or 13% of r²SCAN+rVV10's value."}], "states": [{"state": "the products on the surface", "energy_eV": -5.98, "height_of_its_Ru_above_the_undisturbed_layer's_highest_heavy_atom_Å": -0.6, "bonded_neighbours_Å": {"Ru143": "O145 1.70, O144 1.82, O146 1.82, Ru79 2.60, Ru84 2.65, Ru80 2.88"}, "bader_charges_e": {"Ru143": 1.43}, "work_function_eV": 4.06, "dipole_e_Å": 0.91}], "positions_Å": {"the products on the surface": "Ru79 4.11 0.74 12.36; Ru80 1.30 0.74 12.36; Ru84 2.75 3.09 12.37; Ru85 -0.08 3.07 12.32; Ru89 1.31 5.52 12.46; Ru143 2.98 1.59 14.54; O144 1.32 0.87 14.34; O145 3.36 2.79 15.68; O146 4.17 0.24 14.26; O147 1.29 3.79 13.51"}}], "not_searched": ["No further reaction was searched, since in the learned potential the precursor reacts freely with the face itself."], "note_on_the_rates": "The bound precursor hardly leaves at these temperatures, so its metal is taken up however slowly it then reacts.", "rates": {"celsius": [150, 250, 350], "gas_pressure_Pa": 10, "log10_collisions_with_a_site_per_second": [4.3, 4.3, 4.2], "the_whole_molecule": {"vibrations": "estimated", "entropy_of_adsorption_J_per_mol_K_at_250_C_and_1_bar": -185, "desorption": {"log10_prefactor_per_second_at_250_C": 17.7, "arrhenius_activation_energy_eV_at_250_C": {"r²SCAN+rVV10": 4.52, "rev-vdW-DF2": 3.89, "optB88-vdW": 4.1}, "log10_rate_constant_per_second": {"r²SCAN+rVV10": [-36.1, -25.8, -18.8], "rev-vdW-DF2": [-28.6, -19.7, -13.7], "optB88-vdW": [-31.2, -21.8, -15.5], "spread": [7.5, 6.1, 5.1]}}, "log10_share_of_sites_taken_if_it_did_not_react": {"r²SCAN+rVV10": [0.0, 0.0, 0.0], "rev-vdW-DF2": [0.0, 0.0, 0.0], "optB88-vdW": [0.0, 0.0, 0.0], "spread": [0.0, 0.0, 0.0]}}, "reactions": [{"equation": "RuO₄ → RuO₃* + O*, where the product has changes beyond this equation (1 more O parted from the Ru)", "vibrations": "from the clean face and estimated", "over_its_transition_state_from_the_bound_molecule": {"log10_rate_constant_per_second": {"r²SCAN+rVV10": ["at once", "at once", "at once"], "rev-vdW-DF2": ["at once", "at once", "at once"], "optB88-vdW": ["at once", "at once", "at once"]}}, "log10_reverse_rate_constant_per_second": {"r²SCAN+rVV10": [0.0, 2.4, 4.1], "rev-vdW-DF2": [-0.2, 2.2, 3.9], "optB88-vdW": [0.4, 2.8, 4.4], "spread": [0.6, 0.6, 0.5]}, "log10_chance_that_a_colliding_molecule_reacts_before_it_leaves": {"r²SCAN+rVV10": [0.0, 0.0, 0.0], "rev-vdW-DF2": [0.0, 0.0, 0.0], "optB88-vdW": [0.0, 0.0, 0.0], "spread": [0.0, 0.0, 0.0]}, "log10_rate_per_site_per_second_if_it_were_the_only_reaction": {"r²SCAN+rVV10": [4.3, 4.3, 4.2], "rev-vdW-DF2": [4.3, 4.3, 4.2], "optB88-vdW": [4.3, 4.3, 4.2], "spread": [0.0, 0.0, 0.0]}}, {"equation": "RuO₄ → its products* (Ru–O parted)", "note": "No barrier was found on the path to its product, so its rate is an upper limit.", "vibrations": "estimated", "log10_chance_that_a_colliding_molecule_reacts_before_it_leaves": {"r²SCAN+rVV10": [0.0, 0.0, 0.0], "rev-vdW-DF2": [0.0, 0.0, 0.0], "optB88-vdW": [0.0, 0.0, 0.0], "spread": [0.0, 0.0, 0.0]}, "log10_rate_per_site_per_second_if_it_were_the_only_reaction": {"r²SCAN+rVV10": [4.3, 4.3, 4.2], "rev-vdW-DF2": [4.3, 4.3, 4.2], "optB88-vdW": [4.3, 4.3, 4.2], "spread": [0.0, 0.0, 0.0]}}]}}, "run_times": ["annealing of the layer with the learned potential PET-MAD and D3(BJ), 2 runs (142 to 156 atoms): 368 to 1,470 s each on 16 vCPUs (AMD EPYC).", "search for the precursor's poses on the layer with the learned potential PET-MAD and D3(BJ), 2 runs (147 to 161 atoms): 782 to 953 s each on 16 vCPUs (AMD EPYC).", "search for the precursor's reaction in the layer with the learned potential PET-MAD and D3(BJ), 2 runs (147 to 161 atoms): 2,273 to 3,711 s each on 16 vCPUs (AMD EPYC).", "r²SCAN+rVV10 relaxation of a molecule in the DFT code, with the learned potential PET-MAD choosing the steps (5 atoms): 27 s on 8 vCPUs (AMD EPYC).", "r²SCAN+rVV10 single point of a molecule in the DFT code, with a search for lower electronic states (5 atoms): 35 s on 8 vCPUs (AMD EPYC).", "r²SCAN+rVV10 relaxation, with the learned potential PET-MAD choosing the steps, 10 runs (142 to 161 atoms): 108 to 1,014 s each on 16 vCPUs (AMD EPYC, Intel Xeon).", "anneals by molecular dynamics, and relaxations with a learned potential, and not DFT, 4 runs (147 to 161 atoms): 112 to 153 s each on one shared H100.", "r²SCAN+rVV10 single point, with a search for lower electronic states, 9 runs (142 to 161 atoms): 1,745 to 3,531 s each on 16 vCPUs (AMD EPYC, Intel Xeon).", "r²SCAN+rVV10 relaxation, with the learned potential PET-MAD choosing the steps (161 atoms): 779 s on 32 vCPUs (AMD EPYC).", "r²SCAN+rVV10 single point, with a search for lower electronic states (161 atoms): 855 s on 32 vCPUs (AMD EPYC).", "r²SCAN+rVV10 search for a saddle in the DFT code, with the learned potential PET-MAD choosing the steps, 3 runs (147 to 161 atoms): 581 to 3,602 s each on 16 vCPUs (AMD EPYC).", "rev-vdW-DF2 single point, with a search for lower electronic states, 6 runs (142 to 161 atoms): 644 to 1,220 s each on 16 vCPUs (AMD EPYC).", "optB88-vdW single point, with a search for lower electronic states, 6 runs (142 to 161 atoms): 620 to 1,538 s each on 16 vCPUs (AMD EPYC).", "rev-vdW-DF2 single point of a molecule in the DFT code, with a search for lower electronic states (5 atoms): 14 s on 8 vCPUs (AMD EPYC).", "optB88-vdW single point of a molecule in the DFT code, with a search for lower electronic states (5 atoms): 13 s on 8 vCPUs (AMD EPYC).", "rev-vdW-DF2 single point, with a search for lower electronic states, 3 runs (147 to 161 atoms): 345 to 898 s each on 32 vCPUs (AMD EPYC).", "optB88-vdW single point, with a search for lower electronic states, 3 runs (147 to 161 atoms): 354 to 533 s each on 32 vCPUs (AMD EPYC)."]}